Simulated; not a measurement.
{"formula": "LaAg2SbSe4", "space_group": "Imma", "property": "Bader charges", "method": {"name": "r²SCAN+rVV10, with Bader's analysis of the density", "program": "our DFT code", "known_error": "In our tests on over 100 crystals, our DFT code's and VASP's mean charges of an element differed by 0.01 e in the median, and by about 0.3 e at most, in perchlorates, where our DFT code's match a calculation with all the electrons."}, "notes": ["Sites are numbered by element in the order of the structure's list, and are given only where an element's atoms differ by 0.05 e or more.", "A Bader charge is not an oxidation state: in a salt it's usually smaller, and in an alloy it also counts how the atoms share the space.", "Our own script averages the atoms' charges, and gives any maximum of the density on a bond between two like atoms of a non-metal or metalloid to those atoms.", "The values leave out spin–orbit coupling.", "The remaining notes are on the crystal's structure and ground state.", "r²SCAN+rVV10 puts Cu's and Ag's filled d levels too high, so such a compound's gap is typically 0.6 to 1.1 eV too narrow, and can close."], "structure": {"cell": {"a": 8.038, "b": 8.46, "c": 11.693}, "sites": [["Ag", "4a", 0, 0, 0], ["Ag", "4c", 0.25, 0.25, 0.25], ["La", "4b", 0, 0, 0.5], ["Sb", "4d", 0.25, 0.25, 0.75], ["Se", "8h", 0, 0.001, 0.7564], ["Se", "8i", 0.2398, 0.25, 0.9978]], "relaxed_in": "r²SCAN+rVV10", "starting_structure": "a calculated one from the Alexandria database"}, "values": {"mean_charges_e": {"Ag": 0.41, "La": 1.81, "Sb": 0.97, "Se": -0.9}, "charges_of_unlike_sites_e": {"Se1": -0.83, "Se2": -0.96}, "mean_basin_volumes_Å3": {"Ag": 20.2, "La": 21.4, "Sb": 22.6, "Se": 28.6}}, "ground_state": {"method": "r²SCAN+rVV10", "program": "our DFT code", "energy_above_hull_meV_per_atom": 75, "magnetic_order": "none"}, "run_times": {"this_property": ["Our DFT code, r²SCAN+rVV10 single point with Bader charges (16 atoms, 5×5×5 k-mesh): 21 s on 16 vCPUs (AMD EPYC)."]}}